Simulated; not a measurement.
{"series": "A free film of a compound in the phase monoclinic (P2₁/c) with (-111) faces, 6 layers of cations thick, at its crystal's own lattice, bare, doped with 1 × (1 Al for the host's cation and 1 F for O) in the cell", "what_changes": "the compound", "about": "These values are gathered from the members' own records, and the series may have further members that aren't given here. A pair of members is compared in the methods that have both. The methods disagree on it if two put it in opposite orders, each by more than any stated margin, and it's otherwise too close to tell if one is within that margin. Signs are counted likewise. A percentage is null where the mean size is within the margin. Agreement between methods doesn't show that they're right.", "quantities": [{"quantity": "the segregation energy from the middle to the top layer, in eV for each atom of the first-named dopant", "methods_and_checks": ["Single points, in VASP unless another code is named, on r²SCAN+rVV10 structures that the learned potential PET-MAD searched, at 0 K with static nuclei. One-shot HSE06 is HSE06's energy and levels on r²SCAN+rVV10's orbitals, without self-consistency. Each member is in the lowest form that was found to keep its phase and its dopants' depth, and their sites in those needn't be alike. r²SCAN+rVV10's segregation energies, against 4 estimated from annealed surfaces (Y in ZrO2 and Al2O3, Ca in MgO and Mg in Al2O3): 143% off on average (our mark is 50%), and 3 are too large in size; 4 of 4 have the right sign. This missed our marks. Their trends across dopants, and the solution energies, are unchecked. A search with twice the effort, from another seed, found a lower form, by over 0.05 eV a cell, in 3 of 35 of the dopants' depths that keep their phase. The largest gain was 1.05 eV a cell, or 70% of their mean solution energy."], "members": [{"member": "HfO2", "r²SCAN+rVV10": -1.075, "r²SCAN": -1.077, "PBEsol": -1.008, "LDA": -0.964, "one-shot HSE06": -1.116}, {"member": "ZrO2", "r²SCAN+rVV10": -1.017, "r²SCAN": -1.016, "PBEsol": -0.956, "LDA": -0.928, "one-shot HSE06": -1.07}], "agreement": {"margin": 0.03, "all methods": {"on_each_member's_sign": {"agree": 2, "disagree": 0}, "on_each_pair's_order": {"agree": 1, "disagree": 0}}, "r²SCAN against r²SCAN+rVV10": {"on_each_member's_sign": {"agree": 2, "disagree": 0}, "on_each_pair's_order": {"agree": 1, "disagree": 0}, "mean_difference": -0.0005, "mean_absolute_difference_as_percent_of_the_mean_size": 0.1, "mean_absolute_difference_in_changes_between_members_as_percent_of_their_mean_size": 5.2}, "PBEsol against r²SCAN+rVV10": {"on_each_member's_sign": {"agree": 2, "disagree": 0}, "on_each_pair's_order": {"agree": 1, "disagree": 0}, "mean_difference": 0.064, "mean_absolute_difference_as_percent_of_the_mean_size": 6.1, "mean_absolute_difference_in_changes_between_members_as_percent_of_their_mean_size": 10.3}, "LDA against r²SCAN+rVV10": {"on_each_member's_sign": {"agree": 2, "disagree": 0}, "on_each_pair's_order": {"agree": 1, "disagree": 0}, "mean_difference": 0.1, "mean_absolute_difference_as_percent_of_the_mean_size": 9.6, "mean_absolute_difference_in_changes_between_members_as_percent_of_their_mean_size": 37.9}, "one-shot HSE06 against r²SCAN+rVV10": {"on_each_member's_sign": {"agree": 2, "disagree": 0}, "on_each_pair's_order": {"agree": 1, "disagree": 0}, "mean_difference": -0.047, "mean_absolute_difference_as_percent_of_the_mean_size": 4.5, "mean_absolute_difference_in_changes_between_members_as_percent_of_their_mean_size": 20.7}}}, {"quantity": "the segregation energy from the middle to the second layer, in eV for each atom of the first-named dopant", "methods_and_checks": ["Single points, in VASP unless another code is named, on r²SCAN+rVV10 structures that the learned potential PET-MAD searched, at 0 K with static nuclei. One-shot HSE06 is HSE06's energy and levels on r²SCAN+rVV10's orbitals, without self-consistency. Each member is in the lowest form that was found to keep its phase and its dopants' depth, and their sites in those needn't be alike. r²SCAN+rVV10's segregation energies, against 4 estimated from annealed surfaces (Y in ZrO2 and Al2O3, Ca in MgO and Mg in Al2O3): 143% off on average (our mark is 50%), and 3 are too large in size; 4 of 4 have the right sign. This missed our marks. Their trends across dopants, and the solution energies, are unchecked. A search with twice the effort, from another seed, found a lower form, by over 0.05 eV a cell, in 3 of 35 of the dopants' depths that keep their phase. The largest gain was 1.05 eV a cell, or 70% of their mean solution energy."], "members": [{"member": "HfO2", "r²SCAN+rVV10": -0.272, "r²SCAN": -0.288, "PBEsol": -0.261, "LDA": -0.202, "one-shot HSE06": -0.309}, {"member": "ZrO2", "r²SCAN+rVV10": -0.236, "r²SCAN": -0.245, "PBEsol": -0.226, "LDA": -0.19, "one-shot HSE06": -0.267}], "agreement": {"margin": 0.03, "all methods": {"on_each_member's_sign": {"agree": 2, "disagree": 0}, "on_each_pair's_order": {"agree": 0, "disagree": 0, "too_close_to_tell": 1}}, "r²SCAN against r²SCAN+rVV10": {"on_each_member's_sign": {"agree": 2, "disagree": 0}, "on_each_pair's_order": {"agree": 1, "disagree": 0}, "mean_difference": -0.0125, "mean_absolute_difference_as_percent_of_the_mean_size": 4.9, "mean_absolute_difference_in_changes_between_members_as_percent_of_their_mean_size": 19.4}, "PBEsol against r²SCAN+rVV10": {"on_each_member's_sign": {"agree": 2, "disagree": 0}, "on_each_pair's_order": {"agree": 1, "disagree": 0}, "mean_difference": 0.0105, "mean_absolute_difference_as_percent_of_the_mean_size": 4.1, "mean_absolute_difference_in_changes_between_members_as_percent_of_their_mean_size": 2.8}, "LDA against r²SCAN+rVV10": {"on_each_member's_sign": {"agree": 2, "disagree": 0}, "on_each_pair's_order": {"agree": 0, "disagree": 0, "too_close_to_tell": 1}, "mean_difference": 0.058, "mean_absolute_difference_as_percent_of_the_mean_size": 22.8, "mean_absolute_difference_in_changes_between_members_as_percent_of_their_mean_size": 66.7}, "one-shot HSE06 against r²SCAN+rVV10": {"on_each_member's_sign": {"agree": 2, "disagree": 0}, "on_each_pair's_order": {"agree": 1, "disagree": 0}, "mean_difference": -0.034, "mean_absolute_difference_as_percent_of_the_mean_size": 13.4, "mean_absolute_difference_in_changes_between_members_as_percent_of_their_mean_size": 16.7}}}, {"quantity": "the segregation energy from the second to the top layer, in eV for each atom of the first-named dopant", "methods_and_checks": ["Single points, in VASP unless another code is named, on r²SCAN+rVV10 structures that the learned potential PET-MAD searched, at 0 K with static nuclei. One-shot HSE06 is HSE06's energy and levels on r²SCAN+rVV10's orbitals, without self-consistency. Each member is in the lowest form that was found to keep its phase and its dopants' depth, and their sites in those needn't be alike. r²SCAN+rVV10's segregation energies, against 4 estimated from annealed surfaces (Y in ZrO2 and Al2O3, Ca in MgO and Mg in Al2O3): 143% off on average (our mark is 50%), and 3 are too large in size; 4 of 4 have the right sign. This missed our marks. Their trends across dopants, and the solution energies, are unchecked. A search with twice the effort, from another seed, found a lower form, by over 0.05 eV a cell, in 3 of 35 of the dopants' depths that keep their phase. The largest gain was 1.05 eV a cell, or 70% of their mean solution energy."], "members": [{"member": "HfO2", "r²SCAN+rVV10": -0.803, "r²SCAN": -0.789, "PBEsol": -0.747, "LDA": -0.762, "one-shot HSE06": -0.807}, {"member": "ZrO2", "r²SCAN+rVV10": -0.781, "r²SCAN": -0.771, "PBEsol": -0.73, "LDA": -0.738, "one-shot HSE06": -0.803}], "agreement": {"margin": 0.03, "all methods": {"on_each_member's_sign": {"agree": 2, "disagree": 0}, "on_each_pair's_order": {"agree": 0, "disagree": 0, "too_close_to_tell": 1}}, "r²SCAN against r²SCAN+rVV10": {"on_each_member's_sign": {"agree": 2, "disagree": 0}, "on_each_pair's_order": {"agree": 0, "disagree": 0, "too_close_to_tell": 1}, "mean_difference": 0.012, "mean_absolute_difference_as_percent_of_the_mean_size": 1.5, "mean_absolute_difference_in_changes_between_members_as_percent_of_their_mean_size": null}, "PBEsol against r²SCAN+rVV10": {"on_each_member's_sign": {"agree": 2, "disagree": 0}, "on_each_pair's_order": {"agree": 0, "disagree": 0, "too_close_to_tell": 1}, "mean_difference": 0.0535, "mean_absolute_difference_as_percent_of_the_mean_size": 6.8, "mean_absolute_difference_in_changes_between_members_as_percent_of_their_mean_size": null}, "LDA against r²SCAN+rVV10": {"on_each_member's_sign": {"agree": 2, "disagree": 0}, "on_each_pair's_order": {"agree": 0, "disagree": 0, "too_close_to_tell": 1}, "mean_difference": 0.042, "mean_absolute_difference_as_percent_of_the_mean_size": 5.3, "mean_absolute_difference_in_changes_between_members_as_percent_of_their_mean_size": null}, "one-shot HSE06 against r²SCAN+rVV10": {"on_each_member's_sign": {"agree": 2, "disagree": 0}, "on_each_pair's_order": {"agree": 0, "disagree": 0, "too_close_to_tell": 1}, "mean_difference": -0.013, "mean_absolute_difference_as_percent_of_the_mean_size": 1.6, "mean_absolute_difference_in_changes_between_members_as_percent_of_their_mean_size": null}}}, {"quantity": "the solution energy in the middle, against the dopants' and the host's own compounds and free HF and H2O at 0 K, in eV for each atom of the first-named dopant", "methods_and_checks": ["Single points, in VASP unless another code is named, on r²SCAN+rVV10 structures that the learned potential PET-MAD searched, at 0 K with static nuclei. One-shot HSE06 is HSE06's energy and levels on r²SCAN+rVV10's orbitals, without self-consistency. Each member is in the lowest form that was found to keep its phase and its dopants' depth, and their sites in those needn't be alike. r²SCAN+rVV10's segregation energies, against 4 estimated from annealed surfaces (Y in ZrO2 and Al2O3, Ca in MgO and Mg in Al2O3): 143% off on average (our mark is 50%), and 3 are too large in size; 4 of 4 have the right sign. This missed our marks. Their trends across dopants, and the solution energies, are unchecked. A search with twice the effort, from another seed, found a lower form, by over 0.05 eV a cell, in 3 of 35 of the dopants' depths that keep their phase. The largest gain was 1.05 eV a cell, or 70% of their mean solution energy."], "members": [{"member": "HfO2", "r²SCAN+rVV10": 0.491, "r²SCAN": 0.475, "PBEsol": 0.534, "LDA": 0.433, "one-shot HSE06": 0.575}, {"member": "ZrO2", "r²SCAN+rVV10": 0.466, "r²SCAN": 0.447, "PBEsol": 0.508, "LDA": 0.433, "one-shot HSE06": 0.544}], "agreement": {"margin": 0.03, "all methods": {"on_each_member's_sign": {"agree": 2, "disagree": 0}, "on_each_pair's_order": {"agree": 0, "disagree": 0, "too_close_to_tell": 1}}, "r²SCAN against r²SCAN+rVV10": {"on_each_member's_sign": {"agree": 2, "disagree": 0}, "on_each_pair's_order": {"agree": 0, "disagree": 0, "too_close_to_tell": 1}, "mean_difference": -0.0175, "mean_absolute_difference_as_percent_of_the_mean_size": 3.7, "mean_absolute_difference_in_changes_between_members_as_percent_of_their_mean_size": null}, "PBEsol against r²SCAN+rVV10": {"on_each_member's_sign": {"agree": 2, "disagree": 0}, "on_each_pair's_order": {"agree": 0, "disagree": 0, "too_close_to_tell": 1}, "mean_difference": 0.0425, "mean_absolute_difference_as_percent_of_the_mean_size": 8.9, "mean_absolute_difference_in_changes_between_members_as_percent_of_their_mean_size": null}, "LDA against r²SCAN+rVV10": {"on_each_member's_sign": {"agree": 2, "disagree": 0}, "on_each_pair's_order": {"agree": 0, "disagree": 0, "too_close_to_tell": 1}, "mean_difference": -0.0455, "mean_absolute_difference_as_percent_of_the_mean_size": 9.5, "mean_absolute_difference_in_changes_between_members_as_percent_of_their_mean_size": null}, "one-shot HSE06 against r²SCAN+rVV10": {"on_each_member's_sign": {"agree": 2, "disagree": 0}, "on_each_pair's_order": {"agree": 0, "disagree": 0, "too_close_to_tell": 1}, "mean_difference": 0.081, "mean_absolute_difference_as_percent_of_the_mean_size": 16.9, "mean_absolute_difference_in_changes_between_members_as_percent_of_their_mean_size": null}}}, {"quantity": "the solution energy in the top layer, against the dopants' and the host's own compounds and free HF and H2O at 0 K, in eV for each atom of the first-named dopant", "methods_and_checks": ["Single points, in VASP unless another code is named, on r²SCAN+rVV10 structures that the learned potential PET-MAD searched, at 0 K with static nuclei. One-shot HSE06 is HSE06's energy and levels on r²SCAN+rVV10's orbitals, without self-consistency. Each member is in the lowest form that was found to keep its phase and its dopants' depth, and their sites in those needn't be alike. r²SCAN+rVV10's segregation energies, against 4 estimated from annealed surfaces (Y in ZrO2 and Al2O3, Ca in MgO and Mg in Al2O3): 143% off on average (our mark is 50%), and 3 are too large in size; 4 of 4 have the right sign. This missed our marks. Their trends across dopants, and the solution energies, are unchecked. A search with twice the effort, from another seed, found a lower form, by over 0.05 eV a cell, in 3 of 35 of the dopants' depths that keep their phase. The largest gain was 1.05 eV a cell, or 70% of their mean solution energy."], "members": [{"member": "HfO2", "r²SCAN+rVV10": -0.584, "r²SCAN": -0.602, "PBEsol": -0.475, "LDA": -0.531, "one-shot HSE06": -0.541}, {"member": "ZrO2", "r²SCAN+rVV10": -0.551, "r²SCAN": -0.569, "PBEsol": -0.447, "LDA": -0.495, "one-shot HSE06": -0.527}], "agreement": {"margin": 0.03, "all methods": {"on_each_member's_sign": {"agree": 2, "disagree": 0}, "on_each_pair's_order": {"agree": 0, "disagree": 0, "too_close_to_tell": 1}}, "r²SCAN against r²SCAN+rVV10": {"on_each_member's_sign": {"agree": 2, "disagree": 0}, "on_each_pair's_order": {"agree": 1, "disagree": 0}, "mean_difference": -0.018, "mean_absolute_difference_as_percent_of_the_mean_size": 3.2, "mean_absolute_difference_in_changes_between_members_as_percent_of_their_mean_size": 0.0}, "PBEsol against r²SCAN+rVV10": {"on_each_member's_sign": {"agree": 2, "disagree": 0}, "on_each_pair's_order": {"agree": 0, "disagree": 0, "too_close_to_tell": 1}, "mean_difference": 0.107, "mean_absolute_difference_as_percent_of_the_mean_size": 18.8, "mean_absolute_difference_in_changes_between_members_as_percent_of_their_mean_size": 15.2}, "LDA against r²SCAN+rVV10": {"on_each_member's_sign": {"agree": 2, "disagree": 0}, "on_each_pair's_order": {"agree": 1, "disagree": 0}, "mean_difference": 0.0545, "mean_absolute_difference_as_percent_of_the_mean_size": 9.6, "mean_absolute_difference_in_changes_between_members_as_percent_of_their_mean_size": 9.1}, "one-shot HSE06 against r²SCAN+rVV10": {"on_each_member's_sign": {"agree": 2, "disagree": 0}, "on_each_pair's_order": {"agree": 0, "disagree": 0, "too_close_to_tell": 1}, "mean_difference": 0.0335, "mean_absolute_difference_as_percent_of_the_mean_size": 5.9, "mean_absolute_difference_in_changes_between_members_as_percent_of_their_mean_size": 57.6}}}, {"quantity": "the change in the top's vacuum level over the bottom's, with the dopants in the top layer, in eV", "methods_and_checks": ["Single points, in VASP unless another code is named, on r²SCAN+rVV10 structures that the learned potential PET-MAD searched, at 0 K with static nuclei. One-shot HSE06 is HSE06's energy and levels on r²SCAN+rVV10's orbitals, without self-consistency. Each member is in the lowest form that was found to keep its phase and its dopants' depth, and their sites in those needn't be alike. It hasn't been checked against measurements. A search with twice the effort, from another seed, found a lower form, by over 0.05 eV a cell, in 3 of 35 of the dopants' depths that keep their phase. The largest gain was 1.05 eV a cell, or 70% of their mean solution energy. A doped film often has several nearly tied forms, and which is lowest can change the vacuum's step by 1 eV, or as much as its whole size."], "members": [{"member": "HfO2", "r²SCAN+rVV10": -0.08, "r²SCAN": -0.07, "PBEsol": -0.07, "LDA": -0.07}, {"member": "ZrO2", "r²SCAN+rVV10": 0.01, "r²SCAN": 0.01, "PBEsol": 0.01, "LDA": 0.01}], "agreement": {"margin": 0.05, "all methods": {"on_each_member's_sign": {"agree": 1, "disagree": 0, "too_close_to_tell": 1}, "on_each_pair's_order": {"agree": 1, "disagree": 0}}, "r²SCAN against r²SCAN+rVV10": {"on_each_member's_sign": {"agree": 1, "disagree": 0, "too_close_to_tell": 1}, "on_each_pair's_order": {"agree": 1, "disagree": 0}, "mean_difference": 0.005, "mean_absolute_difference_as_percent_of_the_mean_size": null, "mean_absolute_difference_in_changes_between_members_as_percent_of_their_mean_size": 11.1}, "PBEsol against r²SCAN+rVV10": {"on_each_member's_sign": {"agree": 1, "disagree": 0, "too_close_to_tell": 1}, "on_each_pair's_order": {"agree": 1, "disagree": 0}, "mean_difference": 0.005, "mean_absolute_difference_as_percent_of_the_mean_size": null, "mean_absolute_difference_in_changes_between_members_as_percent_of_their_mean_size": 11.1}, "LDA against r²SCAN+rVV10": {"on_each_member's_sign": {"agree": 1, "disagree": 0, "too_close_to_tell": 1}, "on_each_pair's_order": {"agree": 1, "disagree": 0}, "mean_difference": 0.005, "mean_absolute_difference_as_percent_of_the_mean_size": null, "mean_absolute_difference_in_changes_between_members_as_percent_of_their_mean_size": 11.1}}}]}